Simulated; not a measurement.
{"formula": "Cr4SiSe8", "space_group": "F-43m", "property": "altermagnetism and spin splitting", "method": {"name": "r²SCAN", "program": "dft", "known_error": "Its classing of a given order agreed with a second analysis for all 137 antiferromagnets in our tests, so it is as sure as the calculated order and structure."}, "notes": ["In the calculated order, spins are parallel out to 3.46 Å, and opposed in 2/3 of the Cr–Cr pairs at 3.90 Å. The real crystal's pattern can be another.", "The remaining notes are on the crystal's structure and ground state.", "r²SCAN can choose the wrong magnetic order, or give one to a crystal that really has none."], "caution": "The crystal's structure or ground state is in some doubt; see the notes after the results.", "values": {"is_altermagnet": false, "largest_spin_moment_within_a_sphere_μB": 2.9, "best_other_order_less_best_altermagnet_meV_per_magnetic_atom": -53}, "structure": {"cell": {"a": 10.414}, "sites": [["Cr", "16e", 0.3825, 0.3825, 0.3825], ["Si", "4a", 0, 0, 0], ["Se", "16e", 0.1294, 0.1294, 0.1294], ["Se", "16e", 0.6183, 0.6183, 0.6183]], "relaxed_in": "r²SCAN", "starting_structure": "a calculated one, made by putting other elements into a structure from the Materials Project or the Crystallography Open Database and relaxing it with the learned potential PET-OMat"}, "ground_state": {"method": "r²SCAN", "program": "dft", "energy_above_hull_meV_per_atom": 40, "magnetic_order": "antiferromagnetic"}, "notes_on_the_results": {"notes": ["It isn't an altermagnet, since a translation takes one spin's atoms to the other's, which makes the two spins' bands the same at every k-point. Of the orders that were searched, the best altermagnet lies 53 meV per Cr higher. That compares the best order of each sort on the structure and k-points of the search's rougher runs, and so leaves out what each gains by relaxing.", "The remaining notes are on the crystal's structure and ground state.", "Without a U, the gap in r²SCAN of a compound with moments on an open d shell can be several times too narrow."]}}